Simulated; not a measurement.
{"formula": "ZrMnAu4", "space_group": "P4/mmm", "property": "magnetic ground state among collinear orders", "method": {"name": "r²SCAN", "program": "dft", "known_error": "On metals of V to Ni other than oxides and halides in our tests, it told rightly whether a magnet has a net moment or is an antiferromagnet in 82 of 96, made strong magnets' net moments 14% too large on average, and gave moments to 13 of 22 that have no magnetic order. Its competing phases and elements may have used any of our builds. Put on one zero, their energies agreed within 0.13 meV per atom in nine of ten, but about one magnetic run in fifty ended in another state."}, "notes": ["The moments are spins alone, and a site's is that within a sphere whose radius is about 0.4 of its atom's shortest bond.", "A label such as Au1 counts that element's sites, in the structure's order.", "The values with spin–orbit coupling rest on a further run, with no atom moved and the spins started along c. All the others leave it out.", "The polarisation is averaged over about 0.1 eV.", "Moments that are too large can reverse the polarisation's sign, as they do in iron.", "In our tests r²SCAN made most magnetic metals' net moments too large, a few by over half. A weak moment can be several times too large, and even a large one may not be real."], "caution": "Some of these results are doubtful; see the notes after them.", "structure": {"cell": {"a": 3.493, "c": 8.799}, "sites": [["Zr", "1a", 0, 0, 0], ["Mn", "1d", 0.5, 0.5, 0.5], ["Au", "2g", 0, 0, 0.3418], ["Au", "2h", 0.5, 0.5, 0.1734]], "relaxed_in": "r²SCAN", "starting_structure": "a calculated one from the Open Quantum Materials Database"}, "values": {"magnetic_order": "ferromagnetic", "kind_of_order_is_decided_in_this_method": true, "net_moment_μB_per_formula_unit": 3.85, "magnetisation_T": 0.42, "site_moments_μB": {"Zr": -0.24, "Mn": 4.24, "Au1": 0.04}, "spin_polarisation_at_fermi_level_percent": 4, "with_spin_orbit": {"sizes_of_spin_moments_μB": {"Zr": 0.19, "Mn": 4.24}, "net_spin_moment_μB_per_formula_unit": 3.97}, "without_it_on_the_same_k_points": {"sizes_of_spin_moments_μB": {"Zr": 0.22, "Mn": 4.25}, "net_spin_moment_μB_per_formula_unit": 3.9}, "list_of_orders": [{"order": "parallel spins", "energy_meV_per_magnetic_atom": 0}, {"order": "spins opposed in none of the Mn–Mn pairs at 3.49 Å, none at 4.94 Å and half at 8.80 Å", "energy_meV_per_magnetic_atom": 7.6}, {"order": "spins opposed in none of the Mn–Mn pairs at 3.49 Å, none at 4.94 Å and all at 8.80 Å", "energy_meV_per_magnetic_atom": 29}, {"order": "spins opposed in half of the Mn–Mn pairs at 3.49 Å, half at 4.94 Å and all at 8.80 Å", "energy_meV_per_magnetic_atom": 112}, {"order": "spins opposed in all of the Mn–Mn pairs at 3.49 Å, none at 4.94 Å and none at 8.80 Å", "energy_meV_per_magnetic_atom": 169}]}, "ground_state": {"method": "r²SCAN", "program": "dft", "energy_above_hull_meV_per_atom": 31}, "notes_on_the_results": {"notes": ["By their coarse meshes of k-points, the list's energies can be several meV off.", "This is the lowest state found from eight collinear starts. The list's distances and energies, per Mn, are from rougher runs with fewer k-points, on the structure relaxed from parallel spins. With the two compared states relaxed and with the full k-points, the best other state of short period (spins opposed in none of the pairs at 3.49 Å, none at 4.94 Å and all at 8.80 Å) lies 20 meV per Mn higher. An order that turns over less often, as with two layers up and two down, or unevenly, as with one spin in four, lies closer to parallel spins, at +8.7 meV per Mn with the full k-points, but isn't counted as the best other state. The list leaves out further states, from +150 up."]}}